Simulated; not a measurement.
{"series": "XPS shifts: single H atoms in oxygen vacancies in amorphous In–Ga oxide (In:Ga = 2:1)", "what_changes": "the site", "about": "These values are gathered from the members' own records, and the series may have further members that aren't given here. A pair of members is compared in the methods that have both. The methods disagree on it if two put it in opposite orders, each by more than any stated margin, and it's otherwise too close to tell if one is within that margin. Signs are counted likewise. A percentage is null where the mean size is within the margin. Agreement between methods doesn't show that they're right.", "quantities": [{"quantity": "the change from the perfect film in the mean initial-state shift of the O within 4 Å of the defect at charge +1, in eV", "methods_and_checks": ["Plane-wave PAW DFT in VASP 6.6.1, with the potentials In_d, Ga_d_GW, Zn, O and H, at 450 eV, in a periodic amorphous cell of about 72 metal atoms, made self-consistent at the one k-point (¼, ¼, ¼). Each run begins with a rough one in PBEsol, which in a charged cell gives a BRMIX warning, as it starts from neutral atoms. Every run is a single point at a structure that r²SCAN relaxed in our DFT code, in a cell that a learned potential had quenched. A defect's structure is a minimum from a search about one site. It needn't be the lowest there, nor its charge the stable one. The cell has one defect for about 100 O, and a uniform background cancels any charge. Its O are matched to the perfect film's by the least movement, which also names any vacant site, and a distance from the defect is from the nearest of that site and its H. r²SCAN and LAK are meta-GGAs, and HSE06 is a screened hybrid. A shift is a core electron's binding energy, as XPS sees it, less its element's mean in the perfect cell. An initial-state shift has no hole, and is that of the depth of r²SCAN's 1s level, for the metals too. A shift with the hole comes from the cost in total energy of taking an electron from one atom's O 1s, In 3d, Ga 2p or Zn 2p shell and out of the cell, while the valence electrons relax, without spin, and the atoms and the other core electrons are held. That cost less the 1s level's depth is set against its mean over eight O, or two atoms of that metal, drawn at random from the perfect cell, and the difference is added to the initial-state shift. A defect's cell is aligned with the perfect one on the levels of the half of the atoms that lie furthest from the defect. The atoms described are any hydroxyl's O, the nearest metal to any H on metal and, where electrons are trapped, the nearby metal or pair of metals whose spheres gain most s electrons in r²SCAN. Beside an H, those must also match the metals that hold the electrons in our DFT code. If that leaves no O or no metal, the most changed one is added, which is that within 4 Å whose 1s level the defect moves most, up or down. In, Ga and Zn count as bonded to O within 2.65, 2.35 and 2.5 Å, and to H within 2.45, 2.2 and 2.25, and H to O within 1.3. An initial-state shift can have the wrong sign beside a defect: in our first 450 or so defects, r²SCAN's hole added 0.4 to 1.0 eV at a hydroxyl, and took 0.3 to 1.0 eV from a metal with trapped electrons, 0.2 ± 0.1 from a hydride's metal and 0.1 ± 0.2 from an O beside a vacancy. Beside a charged defect that was alone, with no free carriers, the shifts would be roughly 0.2 eV higher for each positive charge and lower for each negative one, which can be 100% of them, and that isn't added. The few drawn atoms leave the zero of the shifts with a hole unsure by about 0.04 eV, or 8% of a shift of 0.5 eV. In five defects' cells, a cutoff of 600 eV or four k-points moved r²SCAN's shifts by at most 0.01 eV, or 2% of their mean size. Between gases, such shifts were within about 5% of those of PySCF with all electrons, though each metal had only two or three gases. No larger cell was tried, and no second code has repeated a film. Against hydroxyls' measured O 1s shifts in eight crystalline hydroxides and oxyhydroxides, r²SCAN's were 14% (0.16 eV) off on average, mostly too small, which passes our bar of 25%. LAK's and HSE06's were 12% off. In amorphous InGaZnO₄, ZnGa₂O₄ and ZnAl₂O₄, seven separations of O 1s from a metal's line, less the same in that metal's own oxide, were 92% (0.23 eV) off in r²SCAN, which misses that bar, though the sources themselves scatter by 0.1 to 0.3 eV. The shifts of metal–metal bonds in GaSe and InSe had the right sign and were 33% too small, but are too few for a test. No shift at a vacancy or a hydride was checked."], "members": [{"member": "cell 1, site 125", "r²SCAN": 0.17}, {"member": "cell 1, site 134", "r²SCAN": 0.07}, {"member": "cell 1, site 159", "r²SCAN": -0.1}, {"member": "cell 2, site 101", "r²SCAN": 0.11}, {"member": "cell 2, site 110", "note": "Its form leaves a lasting rearrangement of the film.", "r²SCAN": -0.01}, {"member": "cell 2, site 149", "r²SCAN": 0.12}, {"member": "cell 3, site 124", "r²SCAN": 0.15}, {"member": "cell 3, site 146", "r²SCAN": 0.15}, {"member": "cell 3, site 81", "note": "Its form leaves a lasting rearrangement of the film.", "r²SCAN": -0.07}, {"member": "cell 4, site 80", "r²SCAN": 0.17}, {"member": "cell 4, site 85", "r²SCAN": 0.13}, {"member": "cell 4, site 86", "note": "Its form relaxes to another structure in HSE06.", "r²SCAN": 0.18}, {"member": "cell 5, site 131"}, {"member": "cell 5, site 160", "r²SCAN": 0.11}, {"member": "cell 5, site 170", "note": "Its form leaves a lasting rearrangement of the film.", "r²SCAN": -0.08}, {"member": "cell 6, site 120", "note": "Its form leaves a lasting rearrangement of the film.", "r²SCAN": 0.07}, {"member": "cell 6, site 137", "r²SCAN": 0.15}, {"member": "cell 6, site 78", "r²SCAN": 0.14}, {"member": "cell 7, site 137"}, {"member": "cell 7, site 147", "r²SCAN": 0.22}, {"member": "cell 7, site 164", "r²SCAN": 0.04}, {"member": "cell 8, site 142"}, {"member": "cell 8, site 146", "note": "Its form leaves a lasting rearrangement of the film.", "r²SCAN": 0.02}, {"member": "cell 8, site 99", "note": "Its form leaves a lasting rearrangement of the film.", "r²SCAN": -0.12}]}, {"quantity": "the change from the perfect film in the number of the cell's O with an initial-state shift of over +0.8 eV at charge +1", "methods_and_checks": ["Plane-wave PAW DFT in VASP 6.6.1, with the potentials In_d, Ga_d_GW, Zn, O and H, at 450 eV, in a periodic amorphous cell of about 72 metal atoms, made self-consistent at the one k-point (¼, ¼, ¼). Each run begins with a rough one in PBEsol, which in a charged cell gives a BRMIX warning, as it starts from neutral atoms. Every run is a single point at a structure that r²SCAN relaxed in our DFT code, in a cell that a learned potential had quenched. A defect's structure is a minimum from a search about one site. It needn't be the lowest there, nor its charge the stable one. The cell has one defect for about 100 O, and a uniform background cancels any charge. Its O are matched to the perfect film's by the least movement, which also names any vacant site, and a distance from the defect is from the nearest of that site and its H. r²SCAN and LAK are meta-GGAs, and HSE06 is a screened hybrid. A shift is a core electron's binding energy, as XPS sees it, less its element's mean in the perfect cell. An initial-state shift has no hole, and is that of the depth of r²SCAN's 1s level, for the metals too. A shift with the hole comes from the cost in total energy of taking an electron from one atom's O 1s, In 3d, Ga 2p or Zn 2p shell and out of the cell, while the valence electrons relax, without spin, and the atoms and the other core electrons are held. That cost less the 1s level's depth is set against its mean over eight O, or two atoms of that metal, drawn at random from the perfect cell, and the difference is added to the initial-state shift. A defect's cell is aligned with the perfect one on the levels of the half of the atoms that lie furthest from the defect. The atoms described are any hydroxyl's O, the nearest metal to any H on metal and, where electrons are trapped, the nearby metal or pair of metals whose spheres gain most s electrons in r²SCAN. Beside an H, those must also match the metals that hold the electrons in our DFT code. If that leaves no O or no metal, the most changed one is added, which is that within 4 Å whose 1s level the defect moves most, up or down. In, Ga and Zn count as bonded to O within 2.65, 2.35 and 2.5 Å, and to H within 2.45, 2.2 and 2.25, and H to O within 1.3. An initial-state shift can have the wrong sign beside a defect: in our first 450 or so defects, r²SCAN's hole added 0.4 to 1.0 eV at a hydroxyl, and took 0.3 to 1.0 eV from a metal with trapped electrons, 0.2 ± 0.1 from a hydride's metal and 0.1 ± 0.2 from an O beside a vacancy. Beside a charged defect that was alone, with no free carriers, the shifts would be roughly 0.2 eV higher for each positive charge and lower for each negative one, which can be 100% of them, and that isn't added. The few drawn atoms leave the zero of the shifts with a hole unsure by about 0.04 eV, or 8% of a shift of 0.5 eV. In five defects' cells, a cutoff of 600 eV or four k-points moved r²SCAN's shifts by at most 0.01 eV, or 2% of their mean size. Between gases, such shifts were within about 5% of those of PySCF with all electrons, though each metal had only two or three gases. No larger cell was tried, and no second code has repeated a film. Against hydroxyls' measured O 1s shifts in eight crystalline hydroxides and oxyhydroxides, r²SCAN's were 14% (0.16 eV) off on average, mostly too small, which passes our bar of 25%. LAK's and HSE06's were 12% off. In amorphous InGaZnO₄, ZnGa₂O₄ and ZnAl₂O₄, seven separations of O 1s from a metal's line, less the same in that metal's own oxide, were 92% (0.23 eV) off in r²SCAN, which misses that bar, though the sources themselves scatter by 0.1 to 0.3 eV. The shifts of metal–metal bonds in GaSe and InSe had the right sign and were 33% too small, but are too few for a test. No shift at a vacancy or a hydride was checked."], "members": [{"member": "cell 1, site 125", "r²SCAN": 0.0}, {"member": "cell 1, site 134", "r²SCAN": 1.0}, {"member": "cell 1, site 159", "r²SCAN": 1.0}, {"member": "cell 2, site 101", "r²SCAN": 1.0}, {"member": "cell 2, site 110", "note": "Its form leaves a lasting rearrangement of the film.", "r²SCAN": 1.0}, {"member": "cell 2, site 149", "r²SCAN": 2.0}, {"member": "cell 3, site 124", "r²SCAN": 0.0}, {"member": "cell 3, site 146", "r²SCAN": 0.0}, {"member": "cell 3, site 81", "note": "Its form leaves a lasting rearrangement of the film.", "r²SCAN": -2.0}, {"member": "cell 4, site 80", "r²SCAN": 0.0}, {"member": "cell 4, site 85", "r²SCAN": 0.0}, {"member": "cell 4, site 86", "note": "Its form relaxes to another structure in HSE06.", "r²SCAN": 0.0}, {"member": "cell 5, site 131", "r²SCAN": 0.0}, {"member": "cell 5, site 160", "r²SCAN": -1.0}, {"member": "cell 5, site 170", "note": "Its form leaves a lasting rearrangement of the film.", "r²SCAN": -3.0}, {"member": "cell 6, site 120", "note": "Its form leaves a lasting rearrangement of the film.", "r²SCAN": 1.0}, {"member": "cell 6, site 137", "r²SCAN": 1.0}, {"member": "cell 6, site 78", "r²SCAN": 1.0}, {"member": "cell 7, site 137", "r²SCAN": 0.0}, {"member": "cell 7, site 147", "r²SCAN": 0.0}, {"member": "cell 7, site 164", "r²SCAN": 0.0}, {"member": "cell 8, site 142", "r²SCAN": 1.0}, {"member": "cell 8, site 146", "note": "Its form leaves a lasting rearrangement of the film.", "r²SCAN": -1.0}, {"member": "cell 8, site 99", "note": "Its form leaves a lasting rearrangement of the film.", "r²SCAN": 2.0}]}, {"quantity": "the Ga 2p shift of the nearest metal to an H on metal at charge +1, with the hole, in eV", "methods_and_checks": ["Plane-wave PAW DFT in VASP 6.6.1, with the potentials In_d, Ga_d_GW, Zn, O and H, at 450 eV, in a periodic amorphous cell of about 72 metal atoms, made self-consistent at the one k-point (¼, ¼, ¼). Each run begins with a rough one in PBEsol, which in a charged cell gives a BRMIX warning, as it starts from neutral atoms. Every run is a single point at a structure that r²SCAN relaxed in our DFT code, in a cell that a learned potential had quenched. A defect's structure is a minimum from a search about one site. It needn't be the lowest there, nor its charge the stable one. The cell has one defect for about 100 O, and a uniform background cancels any charge. Its O are matched to the perfect film's by the least movement, which also names any vacant site, and a distance from the defect is from the nearest of that site and its H. r²SCAN and LAK are meta-GGAs, and HSE06 is a screened hybrid. A shift is a core electron's binding energy, as XPS sees it, less its element's mean in the perfect cell. An initial-state shift has no hole, and is that of the depth of r²SCAN's 1s level, for the metals too. A shift with the hole comes from the cost in total energy of taking an electron from one atom's O 1s, In 3d, Ga 2p or Zn 2p shell and out of the cell, while the valence electrons relax, without spin, and the atoms and the other core electrons are held. That cost less the 1s level's depth is set against its mean over eight O, or two atoms of that metal, drawn at random from the perfect cell, and the difference is added to the initial-state shift. A defect's cell is aligned with the perfect one on the levels of the half of the atoms that lie furthest from the defect. The atoms described are any hydroxyl's O, the nearest metal to any H on metal and, where electrons are trapped, the nearby metal or pair of metals whose spheres gain most s electrons in r²SCAN. Beside an H, those must also match the metals that hold the electrons in our DFT code. If that leaves no O or no metal, the most changed one is added, which is that within 4 Å whose 1s level the defect moves most, up or down. In, Ga and Zn count as bonded to O within 2.65, 2.35 and 2.5 Å, and to H within 2.45, 2.2 and 2.25, and H to O within 1.3. An initial-state shift can have the wrong sign beside a defect: in our first 450 or so defects, r²SCAN's hole added 0.4 to 1.0 eV at a hydroxyl, and took 0.3 to 1.0 eV from a metal with trapped electrons, 0.2 ± 0.1 from a hydride's metal and 0.1 ± 0.2 from an O beside a vacancy. Beside a charged defect that was alone, with no free carriers, the shifts would be roughly 0.2 eV higher for each positive charge and lower for each negative one, which can be 100% of them, and that isn't added. The few drawn atoms leave the zero of the shifts with a hole unsure by about 0.04 eV, or 8% of a shift of 0.5 eV. In five defects' cells, a cutoff of 600 eV or four k-points moved r²SCAN's shifts by at most 0.01 eV, or 2% of their mean size. Between gases, such shifts were within about 5% of those of PySCF with all electrons, though each metal had only two or three gases. No larger cell was tried, and no second code has repeated a film. Against hydroxyls' measured O 1s shifts in eight crystalline hydroxides and oxyhydroxides, r²SCAN's were 14% (0.16 eV) off on average, mostly too small, which passes our bar of 25%. LAK's and HSE06's were 12% off. In amorphous InGaZnO₄, ZnGa₂O₄ and ZnAl₂O₄, seven separations of O 1s from a metal's line, less the same in that metal's own oxide, were 92% (0.23 eV) off in r²SCAN, which misses that bar, though the sources themselves scatter by 0.1 to 0.3 eV. The shifts of metal–metal bonds in GaSe and InSe had the right sign and were 33% too small, but are too few for a test. No shift at a vacancy or a hydride was checked."], "members": [{"member": "cell 1, site 125, Ga 62 (4 O and 1 H)", "r²SCAN": 0.01, "LAK": 0.04, "HSE06": 0.01}, {"member": "cell 3, site 124, Ga 49 (5 O and 1 H)", "r²SCAN": -0.31, "LAK": -0.33, "HSE06": -0.31}, {"member": "cell 3, site 81, Ga 58 (3 O and 1 H)", "note": "Its form leaves a lasting rearrangement of the film.", "r²SCAN": 0.27, "LAK": 0.24, "HSE06": 0.29}, {"member": "cell 4, site 80, Ga 65 (3 O and 1 H)", "r²SCAN": 0.52, "LAK": 0.48, "HSE06": 0.54}, {"member": "cell 4, site 85, Ga 50 (4 O and 1 H)", "r²SCAN": -0.04, "LAK": -0.08, "HSE06": -0.07}, {"member": "cell 4, site 86, Ga 66 (4 O and 1 H)", "note": "Its form relaxes to another structure in HSE06.", "HSE06": 0.13}, {"member": "cell 5, site 160, Ga 51 (4 O and 1 H)", "r²SCAN": 0.32, "LAK": 0.34, "HSE06": 0.34}, {"member": "cell 5, site 170, Ga 68 (4 O and 1 H)", "note": "Its form leaves a lasting rearrangement of the film.", "r²SCAN": -0.31, "LAK": -0.31, "HSE06": -0.34}, {"member": "cell 6, site 120, Ga 71 (4 O and 1 H)", "note": "Its form leaves a lasting rearrangement of the film.", "r²SCAN": 0.45, "LAK": 0.47, "HSE06": 0.48}, {"r²SCAN": 0.08, "LAK": 0.06, "HSE06": 0.07}, {"member": "cell 7, site 147, Ga 48 (3 O and 1 H)", "LAK": 0.4, "HSE06": 0.4}, {"member": "cell 7, site 164, Ga 62 (3 O and 1 H)", "r²SCAN": 0.13, "LAK": 0.15, "HSE06": 0.12}, {"member": "cell 8, site 142, Ga 67 (3 O and 1 H)", "r²SCAN": 0.31, "LAK": 0.3, "HSE06": 0.31}, {"member": "cell 8, site 99, Ga 62 (3 O and 1 H)", "note": "Its form leaves a lasting rearrangement of the film.", "r²SCAN": -0.09, "LAK": -0.1, "HSE06": -0.11}]}, {"quantity": "the O 1s shift of the most changed O within 4 Å at charge +1, with the hole, in eV", "methods_and_checks": ["Plane-wave PAW DFT in VASP 6.6.1, with the potentials In_d, Ga_d_GW, Zn, O and H, at 450 eV, in a periodic amorphous cell of about 72 metal atoms, made self-consistent at the one k-point (¼, ¼, ¼). Each run begins with a rough one in PBEsol, which in a charged cell gives a BRMIX warning, as it starts from neutral atoms. Every run is a single point at a structure that r²SCAN relaxed in our DFT code, in a cell that a learned potential had quenched. A defect's structure is a minimum from a search about one site. It needn't be the lowest there, nor its charge the stable one. The cell has one defect for about 100 O, and a uniform background cancels any charge. Its O are matched to the perfect film's by the least movement, which also names any vacant site, and a distance from the defect is from the nearest of that site and its H. r²SCAN and LAK are meta-GGAs, and HSE06 is a screened hybrid. A shift is a core electron's binding energy, as XPS sees it, less its element's mean in the perfect cell. An initial-state shift has no hole, and is that of the depth of r²SCAN's 1s level, for the metals too. A shift with the hole comes from the cost in total energy of taking an electron from one atom's O 1s, In 3d, Ga 2p or Zn 2p shell and out of the cell, while the valence electrons relax, without spin, and the atoms and the other core electrons are held. That cost less the 1s level's depth is set against its mean over eight O, or two atoms of that metal, drawn at random from the perfect cell, and the difference is added to the initial-state shift. A defect's cell is aligned with the perfect one on the levels of the half of the atoms that lie furthest from the defect. The atoms described are any hydroxyl's O, the nearest metal to any H on metal and, where electrons are trapped, the nearby metal or pair of metals whose spheres gain most s electrons in r²SCAN. Beside an H, those must also match the metals that hold the electrons in our DFT code. If that leaves no O or no metal, the most changed one is added, which is that within 4 Å whose 1s level the defect moves most, up or down. In, Ga and Zn count as bonded to O within 2.65, 2.35 and 2.5 Å, and to H within 2.45, 2.2 and 2.25, and H to O within 1.3. An initial-state shift can have the wrong sign beside a defect: in our first 450 or so defects, r²SCAN's hole added 0.4 to 1.0 eV at a hydroxyl, and took 0.3 to 1.0 eV from a metal with trapped electrons, 0.2 ± 0.1 from a hydride's metal and 0.1 ± 0.2 from an O beside a vacancy. Beside a charged defect that was alone, with no free carriers, the shifts would be roughly 0.2 eV higher for each positive charge and lower for each negative one, which can be 100% of them, and that isn't added. The few drawn atoms leave the zero of the shifts with a hole unsure by about 0.04 eV, or 8% of a shift of 0.5 eV. In five defects' cells, a cutoff of 600 eV or four k-points moved r²SCAN's shifts by at most 0.01 eV, or 2% of their mean size. Between gases, such shifts were within about 5% of those of PySCF with all electrons, though each metal had only two or three gases. No larger cell was tried, and no second code has repeated a film. Against hydroxyls' measured O 1s shifts in eight crystalline hydroxides and oxyhydroxides, r²SCAN's were 14% (0.16 eV) off on average, mostly too small, which passes our bar of 25%. LAK's and HSE06's were 12% off. In amorphous InGaZnO₄, ZnGa₂O₄ and ZnAl₂O₄, seven separations of O 1s from a metal's line, less the same in that metal's own oxide, were 92% (0.23 eV) off in r²SCAN, which misses that bar, though the sources themselves scatter by 0.1 to 0.3 eV. The shifts of metal–metal bonds in GaSe and InSe had the right sign and were 33% too small, but are too few for a test. No shift at a vacancy or a hydride was checked."], "members": [{"member": "cell 1, site 125, O 168 (In2Ga2)", "HSE06": 0.14}, {"member": "cell 1, site 134, O 143 (In2Ga)", "r²SCAN": 0.39, "LAK": 0.4}, {"member": "cell 1, site 159, O 154 (Ga2)", "r²SCAN": -0.58, "LAK": -0.59, "HSE06": -0.63}, {"member": "cell 2, site 101, O 162 (InGa2)", "r²SCAN": 0.04, "LAK": 0.03, "HSE06": 0.03}, {"member": "cell 2, site 110, O 143 (In3Ga)", "note": "Its form leaves a lasting rearrangement of the film.", "r²SCAN": 0.48, "LAK": 0.48, "HSE06": 0.5}, {"member": "cell 2, site 149, O 164 (In3Ga)", "r²SCAN": 0.3, "LAK": 0.28, "HSE06": 0.31}, {"member": "cell 3, site 124, O 162 (In4)", "r²SCAN": 0.28, "LAK": 0.3, "HSE06": 0.3}, {"member": "cell 3, site 146, O 153 (In2Ga)", "HSE06": -0.43}, {"member": "cell 3, site 81, O 119 (In3)", "note": "Its form leaves a lasting rearrangement of the film.", "r²SCAN": -0.36, "HSE06": -0.37}, {"member": "cell 4, site 80, O 101 (In3Ga)", "r²SCAN": 0.59, "LAK": 0.61, "HSE06": 0.59}, {"member": "cell 4, site 85, O 178 (In3Ga)", "r²SCAN": 0.45, "LAK": 0.46, "HSE06": 0.46}, {"member": "cell 4, site 86, O 126 (In3Ga)", "note": "Its form relaxes to another structure in HSE06.", "r²SCAN": 0.24, "LAK": 0.24, "HSE06": 0.25}, {"member": "cell 5, site 131, O 129 (In2Ga2)", "r²SCAN": 0.5, "LAK": 0.5, "HSE06": 0.52}, {"member": "cell 5, site 160, O 173 (In2Ga2)", "r²SCAN": 0.45, "LAK": 0.46, "HSE06": 0.46}, {"member": "cell 5, site 170, O 126 (InGa2)", "note": "Its form leaves a lasting rearrangement of the film.", "r²SCAN": 0.46, "LAK": 0.49, "HSE06": 0.47}, {"member": "cell 6, site 120, O 119 (In3)", "note": "Its form leaves a lasting rearrangement of the film.", "r²SCAN": -0.25, "LAK": -0.25, "HSE06": -0.25}, {"r²SCAN": 0.15, "LAK": 0.15, "HSE06": 0.17}, {"member": "cell 6, site 78, O 130 (In2Ga)", "r²SCAN": 0.25, "LAK": 0.24, "HSE06": 0.26}, {"member": "cell 7, site 147, O 78 (In2Ga)", "r²SCAN": -0.31, "LAK": -0.3, "HSE06": -0.32}, {"member": "cell 7, site 164, O 92 (In3Ga)", "r²SCAN": 0.67, "LAK": 0.69, "HSE06": 0.69}, {"member": "cell 8, site 142, O 93 (In4)", "r²SCAN": 0.39, "LAK": 0.39}, {"member": "cell 8, site 146, O 85 (In2Ga)", "note": "Its form leaves a lasting rearrangement of the film.", "r²SCAN": -0.3, "LAK": -0.28, "HSE06": -0.33}, {"member": "cell 8, site 99, O 119 (In3Ga)", "note": "Its form leaves a lasting rearrangement of the film.", "r²SCAN": -0.43, "LAK": -0.45, "HSE06": -0.45}]}, {"quantity": "the change from the perfect film in the mean initial-state shift of the O within 4 Å of the defect at charge −1 (with two electrons trapped on metals), in eV", "methods_and_checks": ["Plane-wave PAW DFT in VASP 6.6.1, with the potentials In_d, Ga_d_GW, Zn, O and H, at 450 eV, in a periodic amorphous cell of about 72 metal atoms, made self-consistent at the one k-point (¼, ¼, ¼). Each run begins with a rough one in PBEsol, which in a charged cell gives a BRMIX warning, as it starts from neutral atoms. Every run is a single point at a structure that r²SCAN relaxed in our DFT code, in a cell that a learned potential had quenched. A defect's structure is a minimum from a search about one site. It needn't be the lowest there, nor its charge the stable one. The cell has one defect for about 100 O, and a uniform background cancels any charge. Its O are matched to the perfect film's by the least movement, which also names any vacant site, and a distance from the defect is from the nearest of that site and its H. r²SCAN and LAK are meta-GGAs, and HSE06 is a screened hybrid. A shift is a core electron's binding energy, as XPS sees it, less its element's mean in the perfect cell. An initial-state shift has no hole, and is that of the depth of r²SCAN's 1s level, for the metals too. A shift with the hole comes from the cost in total energy of taking an electron from one atom's O 1s, In 3d, Ga 2p or Zn 2p shell and out of the cell, while the valence electrons relax, without spin, and the atoms and the other core electrons are held. That cost less the 1s level's depth is set against its mean over eight O, or two atoms of that metal, drawn at random from the perfect cell, and the difference is added to the initial-state shift. A defect's cell is aligned with the perfect one on the levels of the half of the atoms that lie furthest from the defect. The atoms described are any hydroxyl's O, the nearest metal to any H on metal and, where electrons are trapped, the nearby metal or pair of metals whose spheres gain most s electrons in r²SCAN. Beside an H, those must also match the metals that hold the electrons in our DFT code. If that leaves no O or no metal, the most changed one is added, which is that within 4 Å whose 1s level the defect moves most, up or down. In, Ga and Zn count as bonded to O within 2.65, 2.35 and 2.5 Å, and to H within 2.45, 2.2 and 2.25, and H to O within 1.3. An initial-state shift can have the wrong sign beside a defect: in our first 450 or so defects, r²SCAN's hole added 0.4 to 1.0 eV at a hydroxyl, and took 0.3 to 1.0 eV from a metal with trapped electrons, 0.2 ± 0.1 from a hydride's metal and 0.1 ± 0.2 from an O beside a vacancy. Beside a charged defect that was alone, with no free carriers, the shifts would be roughly 0.2 eV higher for each positive charge and lower for each negative one, which can be 100% of them, and that isn't added. The few drawn atoms leave the zero of the shifts with a hole unsure by about 0.04 eV, or 8% of a shift of 0.5 eV. In five defects' cells, a cutoff of 600 eV or four k-points moved r²SCAN's shifts by at most 0.01 eV, or 2% of their mean size. Between gases, such shifts were within about 5% of those of PySCF with all electrons, though each metal had only two or three gases. No larger cell was tried, and no second code has repeated a film. Against hydroxyls' measured O 1s shifts in eight crystalline hydroxides and oxyhydroxides, r²SCAN's were 14% (0.16 eV) off on average, mostly too small, which passes our bar of 25%. LAK's and HSE06's were 12% off. In amorphous InGaZnO₄, ZnGa₂O₄ and ZnAl₂O₄, seven separations of O 1s from a metal's line, less the same in that metal's own oxide, were 92% (0.23 eV) off in r²SCAN, which misses that bar, though the sources themselves scatter by 0.1 to 0.3 eV. The shifts of metal–metal bonds in GaSe and InSe had the right sign and were 33% too small, but are too few for a test. No shift at a vacancy or a hydride was checked."], "members": [{"member": "cell 1, site 134", "note": "Its form lies over another that a wider search found at its site. Its form is of a sort that in HSE06 is almost never as stable as charge +1, except in Ga-rich films with no In.", "r²SCAN": 0.14}, {"member": "cell 1, site 134, from a later search", "note": "Its form is shallow in r²SCAN, and may ionise in a larger cell. Its form lies over another that a wider search found at its site. Its form is of a sort that in HSE06 is almost never as stable as charge +1, except in Ga-rich films with no In. Its form relaxes to another structure in HSE06.", "r²SCAN": -0.02}, {"member": "cell 1, site 159", "note": "Its form is shallow in r²SCAN, and may ionise in a larger cell. Its form lies over another that a wider search found at its site. Its form is of a sort that in HSE06 is almost never as stable as charge +1, except in Ga-rich films with no In.", "r²SCAN": 0.06}, {"member": "cell 2, site 101", "note": "Its form is of a sort that in HSE06 is almost never as stable as charge +1, except in Ga-rich films with no In.", "r²SCAN": -0.01}, {"member": "cell 2, site 110", "note": "Its form lies over another that a wider search found at its site. Its form is of a sort that in HSE06 is almost never as stable as charge +1, except in Ga-rich films with no In.", "r²SCAN": -0.02}, {"member": "cell 3, site 124", "note": "Its form is shallow in r²SCAN, and may ionise in a larger cell. Its form leaves a lasting rearrangement of the film. Its form is of a sort that in HSE06 is almost never as stable as charge +1, except in Ga-rich films with no In.", "r²SCAN": 0.12}, {"member": "cell 3, site 81", "note": "Its form is of a sort that in HSE06 is almost never as stable as charge +1, except in Ga-rich films with no In.", "r²SCAN": -0.21}, {"member": "cell 4, site 80", "note": "Its form is shallow in r²SCAN, and may ionise in a larger cell. Its form leaves a lasting rearrangement of the film. Its form lies over another that a wider search found at its site. Its form is of a sort that in HSE06 is almost never as stable as charge +1, except in Ga-rich films with no In.", "r²SCAN": -0.28}, {"member": "cell 4, site 80, from a later search", "note": "Its form is shallow in r²SCAN, and may ionise in a larger cell. Its form is of a sort that in HSE06 is almost never as stable as charge +1, except in Ga-rich films with no In.", "r²SCAN": 0.01}, {"member": "cell 4, site 85", "note": "Its form is shallow in r²SCAN, and may ionise in a larger cell. Its form leaves a lasting rearrangement of the film. Its form lies over another that a wider search found at its site. Its form is of a sort that in HSE06 is almost never as stable as charge +1, except in Ga-rich films with no In.", "r²SCAN": -0.03}, {"member": "cell 4, site 85, from a later search", "note": "Its form leaves a lasting rearrangement of the film. Its form lies over another that a wider search found at its site. Its form is of a sort that in HSE06 is almost never as stable as charge +1, except in Ga-rich films with no In.", "r²SCAN": 0.04}, {"member": "cell 5, site 160", "note": "Its form is shallow in r²SCAN, and may ionise in a larger cell. Its form lies over another that a wider search found at its site. Its form is of a sort that in HSE06 is almost never as stable as charge +1, except in Ga-rich films with no In.", "r²SCAN": -0.12}, {"member": "cell 5, site 160, from a later search", "note": "Its form is shallow in r²SCAN, and may ionise in a larger cell. Its form lies over another that a wider search found at its site. Its form is of a sort that in HSE06 is almost never as stable as charge +1, except in Ga-rich films with no In.", "r²SCAN": -0.06}, {"member": "cell 5, site 170", "note": "Its form is shallow in r²SCAN, and may ionise in a larger cell. Its form lies over another that a wider search found at its site. Its form is of a sort that in HSE06 is almost never as stable as charge +1, except in Ga-rich films with no In.", "r²SCAN": -0.06}, {"member": "cell 5, site 170, from a later search", "note": "Its form is shallow in r²SCAN, and may ionise in a larger cell. Its form lies over another that a wider search found at its site. Its form is of a sort that in HSE06 is almost never as stable as charge +1, except in Ga-rich films with no In. Its form relaxes to another structure in HSE06.", "r²SCAN": -0.08}, {"member": "cell 6, site 120", "note": "Its form is shallow in r²SCAN, and may ionise in a larger cell. Its form leaves a lasting rearrangement of the film. Its form is of a sort that in HSE06 is almost never as stable as charge +1, except in Ga-rich films with no In.", "r²SCAN": 0.06}, {"member": "cell 6, site 137", "note": "Its form is shallow in r²SCAN, and may ionise in a larger cell. Its form is of a sort that in HSE06 is almost never as stable as charge +1, except in Ga-rich films with no In.", "r²SCAN": -0.1}, {"member": "cell 6, site 78", "note": "Its form is shallow in r²SCAN, and may ionise in a larger cell. Its form lies over another that a wider search found at its site. Its form is of a sort that in HSE06 is almost never as stable as charge +1, except in Ga-rich films with no In.", "r²SCAN": 0.03}, {"member": "cell 7, site 137", "note": "Its form is shallow in r²SCAN, and may ionise in a larger cell. Its form leaves a lasting rearrangement of the film. Its form lies over another that a wider search found at its site. Its form is of a sort that in HSE06 is almost never as stable as charge +1, except in Ga-rich films with no In.", "r²SCAN": 0.23}, {"member": "cell 7, site 147", "note": "Its form lies over another that a wider search found at its site. Its form is of a sort that in HSE06 is almost never as stable as charge +1, except in Ga-rich films with no In.", "r²SCAN": -0.07}, {"member": "cell 7, site 164", "note": "Its form is of a sort that in HSE06 is almost never as stable as charge +1, except in Ga-rich films with no In.", "r²SCAN": -0.26}, {"member": "cell 8, site 142", "note": "Its form is shallow in r²SCAN, and may ionise in a larger cell. Its form is of a sort that in HSE06 is almost never as stable as charge +1, except in Ga-rich films with no In.", "r²SCAN": -0.06}, {"member": "cell 8, site 99", "note": "Its form is shallow in r²SCAN, and may ionise in a larger cell. Its form leaves a lasting rearrangement of the film. Its form lies over another that a wider search found at its site. Its form is of a sort that in HSE06 is almost never as stable as charge +1, except in Ga-rich films with no In.", "r²SCAN": -0.14}]}, {"quantity": "the change from the perfect film in the number of the cell's O with an initial-state shift of over +0.8 eV at charge −1 (with two electrons trapped on metals)", "methods_and_checks": ["Plane-wave PAW DFT in VASP 6.6.1, with the potentials In_d, Ga_d_GW, Zn, O and H, at 450 eV, in a periodic amorphous cell of about 72 metal atoms, made self-consistent at the one k-point (¼, ¼, ¼). Each run begins with a rough one in PBEsol, which in a charged cell gives a BRMIX warning, as it starts from neutral atoms. Every run is a single point at a structure that r²SCAN relaxed in our DFT code, in a cell that a learned potential had quenched. A defect's structure is a minimum from a search about one site. It needn't be the lowest there, nor its charge the stable one. The cell has one defect for about 100 O, and a uniform background cancels any charge. Its O are matched to the perfect film's by the least movement, which also names any vacant site, and a distance from the defect is from the nearest of that site and its H. r²SCAN and LAK are meta-GGAs, and HSE06 is a screened hybrid. A shift is a core electron's binding energy, as XPS sees it, less its element's mean in the perfect cell. An initial-state shift has no hole, and is that of the depth of r²SCAN's 1s level, for the metals too. A shift with the hole comes from the cost in total energy of taking an electron from one atom's O 1s, In 3d, Ga 2p or Zn 2p shell and out of the cell, while the valence electrons relax, without spin, and the atoms and the other core electrons are held. That cost less the 1s level's depth is set against its mean over eight O, or two atoms of that metal, drawn at random from the perfect cell, and the difference is added to the initial-state shift. A defect's cell is aligned with the perfect one on the levels of the half of the atoms that lie furthest from the defect. The atoms described are any hydroxyl's O, the nearest metal to any H on metal and, where electrons are trapped, the nearby metal or pair of metals whose spheres gain most s electrons in r²SCAN. Beside an H, those must also match the metals that hold the electrons in our DFT code. If that leaves no O or no metal, the most changed one is added, which is that within 4 Å whose 1s level the defect moves most, up or down. In, Ga and Zn count as bonded to O within 2.65, 2.35 and 2.5 Å, and to H within 2.45, 2.2 and 2.25, and H to O within 1.3. An initial-state shift can have the wrong sign beside a defect: in our first 450 or so defects, r²SCAN's hole added 0.4 to 1.0 eV at a hydroxyl, and took 0.3 to 1.0 eV from a metal with trapped electrons, 0.2 ± 0.1 from a hydride's metal and 0.1 ± 0.2 from an O beside a vacancy. Beside a charged defect that was alone, with no free carriers, the shifts would be roughly 0.2 eV higher for each positive charge and lower for each negative one, which can be 100% of them, and that isn't added. The few drawn atoms leave the zero of the shifts with a hole unsure by about 0.04 eV, or 8% of a shift of 0.5 eV. In five defects' cells, a cutoff of 600 eV or four k-points moved r²SCAN's shifts by at most 0.01 eV, or 2% of their mean size. Between gases, such shifts were within about 5% of those of PySCF with all electrons, though each metal had only two or three gases. No larger cell was tried, and no second code has repeated a film. Against hydroxyls' measured O 1s shifts in eight crystalline hydroxides and oxyhydroxides, r²SCAN's were 14% (0.16 eV) off on average, mostly too small, which passes our bar of 25%. LAK's and HSE06's were 12% off. In amorphous InGaZnO₄, ZnGa₂O₄ and ZnAl₂O₄, seven separations of O 1s from a metal's line, less the same in that metal's own oxide, were 92% (0.23 eV) off in r²SCAN, which misses that bar, though the sources themselves scatter by 0.1 to 0.3 eV. The shifts of metal–metal bonds in GaSe and InSe had the right sign and were 33% too small, but are too few for a test. No shift at a vacancy or a hydride was checked."], "members": [{"member": "cell 1, site 134", "note": "Its form lies over another that a wider search found at its site. Its form is of a sort that in HSE06 is almost never as stable as charge +1, except in Ga-rich films with no In.", "r²SCAN": -1.0}, {"member": "cell 1, site 134, from a later search", "note": "Its form is shallow in r²SCAN, and may ionise in a larger cell. Its form lies over another that a wider search found at its site. Its form is of a sort that in HSE06 is almost never as stable as charge +1, except in Ga-rich films with no In. Its form relaxes to another structure in HSE06.", "r²SCAN": -2.0}, {"member": "cell 1, site 159", "note": "Its form is shallow in r²SCAN, and may ionise in a larger cell. Its form lies over another that a wider search found at its site. Its form is of a sort that in HSE06 is almost never as stable as charge +1, except in Ga-rich films with no In.", "r²SCAN": 1.0}, {"member": "cell 2, site 101", "note": "Its form is of a sort that in HSE06 is almost never as stable as charge +1, except in Ga-rich films with no In.", "r²SCAN": 1.0}, {"member": "cell 2, site 110", "note": "Its form lies over another that a wider search found at its site. Its form is of a sort that in HSE06 is almost never as stable as charge +1, except in Ga-rich films with no In.", "r²SCAN": 0.0}, {"member": "cell 3, site 124", "note": "Its form is shallow in r²SCAN, and may ionise in a larger cell. Its form leaves a lasting rearrangement of the film. Its form is of a sort that in HSE06 is almost never as stable as charge +1, except in Ga-rich films with no In.", "r²SCAN": -1.0}, {"member": "cell 3, site 81", "note": "Its form is of a sort that in HSE06 is almost never as stable as charge +1, except in Ga-rich films with no In.", "r²SCAN": -1.0}, {"member": "cell 4, site 80", "note": "Its form is shallow in r²SCAN, and may ionise in a larger cell. Its form leaves a lasting rearrangement of the film. Its form lies over another that a wider search found at its site. Its form is of a sort that in HSE06 is almost never as stable as charge +1, except in Ga-rich films with no In.", "r²SCAN": 0.0}, {"member": "cell 4, site 80, from a later search", "note": "Its form is shallow in r²SCAN, and may ionise in a larger cell. Its form is of a sort that in HSE06 is almost never as stable as charge +1, except in Ga-rich films with no In.", "r²SCAN": 0.0}, {"member": "cell 4, site 85", "note": "Its form is shallow in r²SCAN, and may ionise in a larger cell. Its form leaves a lasting rearrangement of the film. Its form lies over another that a wider search found at its site. Its form is of a sort that in HSE06 is almost never as stable as charge +1, except in Ga-rich films with no In.", "r²SCAN": 0.0}, {"member": "cell 4, site 85, from a later search", "note": "Its form leaves a lasting rearrangement of the film. Its form lies over another that a wider search found at its site. Its form is of a sort that in HSE06 is almost never as stable as charge +1, except in Ga-rich films with no In.", "r²SCAN": 0.0}, {"member": "cell 5, site 160", "note": "Its form is shallow in r²SCAN, and may ionise in a larger cell. Its form lies over another that a wider search found at its site. Its form is of a sort that in HSE06 is almost never as stable as charge +1, except in Ga-rich films with no In.", "r²SCAN": -2.0}, {"member": "cell 5, site 160, from a later search", "note": "Its form is shallow in r²SCAN, and may ionise in a larger cell. Its form lies over another that a wider search found at its site. Its form is of a sort that in HSE06 is almost never as stable as charge +1, except in Ga-rich films with no In.", "r²SCAN": -2.0}, {"member": "cell 5, site 170", "note": "Its form is shallow in r²SCAN, and may ionise in a larger cell. Its form lies over another that a wider search found at its site. Its form is of a sort that in HSE06 is almost never as stable as charge +1, except in Ga-rich films with no In.", "r²SCAN": -2.0}, {"member": "cell 5, site 170, from a later search", "note": "Its form is shallow in r²SCAN, and may ionise in a larger cell. Its form lies over another that a wider search found at its site. Its form is of a sort that in HSE06 is almost never as stable as charge +1, except in Ga-rich films with no In. Its form relaxes to another structure in HSE06.", "r²SCAN": -1.0}, {"member": "cell 6, site 120", "note": "Its form is shallow in r²SCAN, and may ionise in a larger cell. Its form leaves a lasting rearrangement of the film. Its form is of a sort that in HSE06 is almost never as stable as charge +1, except in Ga-rich films with no In.", "r²SCAN": 0.0}, {"member": "cell 6, site 137", "note": "Its form is shallow in r²SCAN, and may ionise in a larger cell. Its form is of a sort that in HSE06 is almost never as stable as charge +1, except in Ga-rich films with no In.", "r²SCAN": 0.0}, {"member": "cell 6, site 78", "note": "Its form is shallow in r²SCAN, and may ionise in a larger cell. Its form lies over another that a wider search found at its site. Its form is of a sort that in HSE06 is almost never as stable as charge +1, except in Ga-rich films with no In.", "r²SCAN": 0.0}, {"member": "cell 7, site 137", "note": "Its form is shallow in r²SCAN, and may ionise in a larger cell. Its form leaves a lasting rearrangement of the film. Its form lies over another that a wider search found at its site. Its form is of a sort that in HSE06 is almost never as stable as charge +1, except in Ga-rich films with no In.", "r²SCAN": -1.0}, {"member": "cell 7, site 147", "note": "Its form lies over another that a wider search found at its site. Its form is of a sort that in HSE06 is almost never as stable as charge +1, except in Ga-rich films with no In.", "r²SCAN": 0.0}, {"member": "cell 7, site 164", "note": "Its form is of a sort that in HSE06 is almost never as stable as charge +1, except in Ga-rich films with no In.", "r²SCAN": -2.0}, {"member": "cell 8, site 142", "note": "Its form is shallow in r²SCAN, and may ionise in a larger cell. Its form is of a sort that in HSE06 is almost never as stable as charge +1, except in Ga-rich films with no In.", "r²SCAN": -1.0}, {"member": "cell 8, site 99", "note": "Its form is shallow in r²SCAN, and may ionise in a larger cell. Its form leaves a lasting rearrangement of the film. Its form lies over another that a wider search found at its site. Its form is of a sort that in HSE06 is almost never as stable as charge +1, except in Ga-rich films with no In.", "r²SCAN": 0.0}]}, {"quantity": "the Ga 2p shift of the nearest metal to an H on metal at charge −1 (with two electrons trapped on metals), with the hole, in eV", "methods_and_checks": ["Plane-wave PAW DFT in VASP 6.6.1, with the potentials In_d, Ga_d_GW, Zn, O and H, at 450 eV, in a periodic amorphous cell of about 72 metal atoms, made self-consistent at the one k-point (¼, ¼, ¼). Each run begins with a rough one in PBEsol, which in a charged cell gives a BRMIX warning, as it starts from neutral atoms. Every run is a single point at a structure that r²SCAN relaxed in our DFT code, in a cell that a learned potential had quenched. A defect's structure is a minimum from a search about one site. It needn't be the lowest there, nor its charge the stable one. The cell has one defect for about 100 O, and a uniform background cancels any charge. Its O are matched to the perfect film's by the least movement, which also names any vacant site, and a distance from the defect is from the nearest of that site and its H. r²SCAN and LAK are meta-GGAs, and HSE06 is a screened hybrid. A shift is a core electron's binding energy, as XPS sees it, less its element's mean in the perfect cell. An initial-state shift has no hole, and is that of the depth of r²SCAN's 1s level, for the metals too. A shift with the hole comes from the cost in total energy of taking an electron from one atom's O 1s, In 3d, Ga 2p or Zn 2p shell and out of the cell, while the valence electrons relax, without spin, and the atoms and the other core electrons are held. That cost less the 1s level's depth is set against its mean over eight O, or two atoms of that metal, drawn at random from the perfect cell, and the difference is added to the initial-state shift. A defect's cell is aligned with the perfect one on the levels of the half of the atoms that lie furthest from the defect. The atoms described are any hydroxyl's O, the nearest metal to any H on metal and, where electrons are trapped, the nearby metal or pair of metals whose spheres gain most s electrons in r²SCAN. Beside an H, those must also match the metals that hold the electrons in our DFT code. If that leaves no O or no metal, the most changed one is added, which is that within 4 Å whose 1s level the defect moves most, up or down. In, Ga and Zn count as bonded to O within 2.65, 2.35 and 2.5 Å, and to H within 2.45, 2.2 and 2.25, and H to O within 1.3. An initial-state shift can have the wrong sign beside a defect: in our first 450 or so defects, r²SCAN's hole added 0.4 to 1.0 eV at a hydroxyl, and took 0.3 to 1.0 eV from a metal with trapped electrons, 0.2 ± 0.1 from a hydride's metal and 0.1 ± 0.2 from an O beside a vacancy. Beside a charged defect that was alone, with no free carriers, the shifts would be roughly 0.2 eV higher for each positive charge and lower for each negative one, which can be 100% of them, and that isn't added. The few drawn atoms leave the zero of the shifts with a hole unsure by about 0.04 eV, or 8% of a shift of 0.5 eV. In five defects' cells, a cutoff of 600 eV or four k-points moved r²SCAN's shifts by at most 0.01 eV, or 2% of their mean size. Between gases, such shifts were within about 5% of those of PySCF with all electrons, though each metal had only two or three gases. No larger cell was tried, and no second code has repeated a film. Against hydroxyls' measured O 1s shifts in eight crystalline hydroxides and oxyhydroxides, r²SCAN's were 14% (0.16 eV) off on average, mostly too small, which passes our bar of 25%. LAK's and HSE06's were 12% off. In amorphous InGaZnO₄, ZnGa₂O₄ and ZnAl₂O₄, seven separations of O 1s from a metal's line, less the same in that metal's own oxide, were 92% (0.23 eV) off in r²SCAN, which misses that bar, though the sources themselves scatter by 0.1 to 0.3 eV. The shifts of metal–metal bonds in GaSe and InSe had the right sign and were 33% too small, but are too few for a test. No shift at a vacancy or a hydride was checked."], "members": [{"member": "cell 1, site 134, Ga 65 (4 O and 1 H)", "note": "Its form lies over another that a wider search found at its site. Its form is of a sort that in HSE06 is almost never as stable as charge +1, except in Ga-rich films with no In.", "r²SCAN": 0.17, "HSE06": 0.2}, {"member": "cell 1, site 134, from a later search, Ga 64 (4 O and 1 H)", "note": "Its form is shallow in r²SCAN, and may ionise in a larger cell. Its form lies over another that a wider search found at its site. Its form is of a sort that in HSE06 is almost never as stable as charge +1, except in Ga-rich films with no In. Its form relaxes to another structure in HSE06.", "r²SCAN": -0.02, "LAK": -0.02, "HSE06": -0.06}, {"member": "cell 2, site 110, Ga 67 (4 O and 1 H)", "note": "Its form lies over another that a wider search found at its site. Its form is of a sort that in HSE06 is almost never as stable as charge +1, except in Ga-rich films with no In.", "r²SCAN": -0.07, "LAK": -0.08, "HSE06": -0.06}, {"member": "cell 3, site 124, Ga 49 (5 O and 1 H)", "note": "Its form is shallow in r²SCAN, and may ionise in a larger cell. Its form leaves a lasting rearrangement of the film. Its form is of a sort that in HSE06 is almost never as stable as charge +1, except in Ga-rich films with no In.", "r²SCAN": -0.3, "LAK": -0.31, "HSE06": -0.31}, {"member": "cell 3, site 81, Ga 58 (3 O and 1 H)", "note": "Its form is of a sort that in HSE06 is almost never as stable as charge +1, except in Ga-rich films with no In.", "r²SCAN": 0.17, "LAK": 0.13, "HSE06": 0.18}, {"member": "cell 4, site 85, from a later search, Ga 70 (3 O and 1 H)", "note": "Its form leaves a lasting rearrangement of the film. Its form lies over another that a wider search found at its site. Its form is of a sort that in HSE06 is almost never as stable as charge +1, except in Ga-rich films with no In.", "r²SCAN": -0.35}, {"member": "cell 5, site 160, Ga 64 (4 O and 1 H)", "note": "Its form is shallow in r²SCAN, and may ionise in a larger cell. Its form lies over another that a wider search found at its site. Its form is of a sort that in HSE06 is almost never as stable as charge +1, except in Ga-rich films with no In.", "r²SCAN": -0.27, "LAK": -0.25, "HSE06": -0.29}, {"member": "cell 5, site 160, from a later search, Ga 51 (4 O and 1 H)", "note": "Its form is shallow in r²SCAN, and may ionise in a larger cell. Its form lies over another that a wider search found at its site. Its form is of a sort that in HSE06 is almost never as stable as charge +1, except in Ga-rich films with no In.", "LAK": -0.4, "HSE06": -0.45}, {"member": "cell 5, site 170, Ga 70 (3 O and 1 H)", "note": "Its form is shallow in r²SCAN, and may ionise in a larger cell. Its form lies over another that a wider search found at its site. Its form is of a sort that in HSE06 is almost never as stable as charge +1, except in Ga-rich films with no In.", "r²SCAN": -0.47, "LAK": -0.5, "HSE06": -0.52}, {"member": "cell 5, site 170, from a later search, Ga 68 (4 O and 1 H)", "note": "Its form is shallow in r²SCAN, and may ionise in a larger cell. Its form lies over another that a wider search found at its site. Its form is of a sort that in HSE06 is almost never as stable as charge +1, except in Ga-rich films with no In. Its form relaxes to another structure in HSE06.", "LAK": -0.4, "HSE06": -0.46}, {"member": "cell 6, site 120, Ga 71 (4 O and 1 H)", "note": "Its form is shallow in r²SCAN, and may ionise in a larger cell. Its form leaves a lasting rearrangement of the film. Its form is of a sort that in HSE06 is almost never as stable as charge +1, except in Ga-rich films with no In.", "r²SCAN": 0.48, "LAK": 0.5, "HSE06": 0.51}, {"note": "Its form is shallow in r²SCAN, and may ionise in a larger cell. Its form is of a sort that in HSE06 is almost never as stable as charge +1, except in Ga-rich films with no In.", "LAK": -0.45}, {"member": "cell 7, site 164, Ga 62 (3 O and 1 H)", "note": "Its form is of a sort that in HSE06 is almost never as stable as charge +1, except in Ga-rich films with no In.", "r²SCAN": -0.35, "LAK": -0.36, "HSE06": -0.39}, {"member": "cell 8, site 142, Ga 66 (5 O and 1 H)", "note": "Its form is shallow in r²SCAN, and may ionise in a larger cell. Its form is of a sort that in HSE06 is almost never as stable as charge +1, except in Ga-rich films with no In.", "r²SCAN": -0.46, "LAK": -0.47, "HSE06": -0.49}, {"member": "cell 8, site 99, Ga 62 (3 O and 1 H)", "note": "Its form is shallow in r²SCAN, and may ionise in a larger cell. Its form leaves a lasting rearrangement of the film. Its form lies over another that a wider search found at its site. Its form is of a sort that in HSE06 is almost never as stable as charge +1, except in Ga-rich films with no In.", "r²SCAN": -0.56, "LAK": -0.61, "HSE06": -0.64}]}, {"quantity": "the In 3d shift of a metal with a share of the trapped electrons at charge −1 (with two electrons trapped on metals), with the hole, in eV", "methods_and_checks": ["Plane-wave PAW DFT in VASP 6.6.1, with the potentials In_d, Ga_d_GW, Zn, O and H, at 450 eV, in a periodic amorphous cell of about 72 metal atoms, made self-consistent at the one k-point (¼, ¼, ¼). Each run begins with a rough one in PBEsol, which in a charged cell gives a BRMIX warning, as it starts from neutral atoms. Every run is a single point at a structure that r²SCAN relaxed in our DFT code, in a cell that a learned potential had quenched. A defect's structure is a minimum from a search about one site. It needn't be the lowest there, nor its charge the stable one. The cell has one defect for about 100 O, and a uniform background cancels any charge. Its O are matched to the perfect film's by the least movement, which also names any vacant site, and a distance from the defect is from the nearest of that site and its H. r²SCAN and LAK are meta-GGAs, and HSE06 is a screened hybrid. A shift is a core electron's binding energy, as XPS sees it, less its element's mean in the perfect cell. An initial-state shift has no hole, and is that of the depth of r²SCAN's 1s level, for the metals too. A shift with the hole comes from the cost in total energy of taking an electron from one atom's O 1s, In 3d, Ga 2p or Zn 2p shell and out of the cell, while the valence electrons relax, without spin, and the atoms and the other core electrons are held. That cost less the 1s level's depth is set against its mean over eight O, or two atoms of that metal, drawn at random from the perfect cell, and the difference is added to the initial-state shift. A defect's cell is aligned with the perfect one on the levels of the half of the atoms that lie furthest from the defect. The atoms described are any hydroxyl's O, the nearest metal to any H on metal and, where electrons are trapped, the nearby metal or pair of metals whose spheres gain most s electrons in r²SCAN. Beside an H, those must also match the metals that hold the electrons in our DFT code. If that leaves no O or no metal, the most changed one is added, which is that within 4 Å whose 1s level the defect moves most, up or down. In, Ga and Zn count as bonded to O within 2.65, 2.35 and 2.5 Å, and to H within 2.45, 2.2 and 2.25, and H to O within 1.3. An initial-state shift can have the wrong sign beside a defect: in our first 450 or so defects, r²SCAN's hole added 0.4 to 1.0 eV at a hydroxyl, and took 0.3 to 1.0 eV from a metal with trapped electrons, 0.2 ± 0.1 from a hydride's metal and 0.1 ± 0.2 from an O beside a vacancy. Beside a charged defect that was alone, with no free carriers, the shifts would be roughly 0.2 eV higher for each positive charge and lower for each negative one, which can be 100% of them, and that isn't added. The few drawn atoms leave the zero of the shifts with a hole unsure by about 0.04 eV, or 8% of a shift of 0.5 eV. In five defects' cells, a cutoff of 600 eV or four k-points moved r²SCAN's shifts by at most 0.01 eV, or 2% of their mean size. Between gases, such shifts were within about 5% of those of PySCF with all electrons, though each metal had only two or three gases. No larger cell was tried, and no second code has repeated a film. Against hydroxyls' measured O 1s shifts in eight crystalline hydroxides and oxyhydroxides, r²SCAN's were 14% (0.16 eV) off on average, mostly too small, which passes our bar of 25%. LAK's and HSE06's were 12% off. In amorphous InGaZnO₄, ZnGa₂O₄ and ZnAl₂O₄, seven separations of O 1s from a metal's line, less the same in that metal's own oxide, were 92% (0.23 eV) off in r²SCAN, which misses that bar, though the sources themselves scatter by 0.1 to 0.3 eV. The shifts of metal–metal bonds in GaSe and InSe had the right sign and were 33% too small, but are too few for a test. No shift at a vacancy or a hydride was checked."], "members": [{"member": "cell 1, site 134, In 38 (4 O)", "note": "Its form lies over another that a wider search found at its site. Its form is of a sort that in HSE06 is almost never as stable as charge +1, except in Ga-rich films with no In.", "LAK": -0.51, "HSE06": -0.43}, {"member": "cell 1, site 134, In 44 (3 O and 1 H)", "note": "Its form lies over another that a wider search found at its site. Its form is of a sort that in HSE06 is almost never as stable as charge +1, except in Ga-rich films with no In.", "r²SCAN": -0.12, "LAK": -0.13, "HSE06": -0.12}, {"member": "cell 1, site 134, from a later search, In 44 (5 O)", "note": "Its form is shallow in r²SCAN, and may ionise in a larger cell. Its form lies over another that a wider search found at its site. Its form is of a sort that in HSE06 is almost never as stable as charge +1, except in Ga-rich films with no In. Its form relaxes to another structure in HSE06.", "r²SCAN": -0.56, "LAK": -0.62, "HSE06": -0.65}, {"member": "cell 1, site 134, from a later search, In 47 (4 O)", "note": "Its form is shallow in r²SCAN, and may ionise in a larger cell. Its form lies over another that a wider search found at its site. Its form is of a sort that in HSE06 is almost never as stable as charge +1, except in Ga-rich films with no In. Its form relaxes to another structure in HSE06.", "LAK": -0.4, "HSE06": -0.45}, {"member": "cell 1, site 159, In 27 (5 O)", "note": "Its form is shallow in r²SCAN, and may ionise in a larger cell. Its form lies over another that a wider search found at its site. Its form is of a sort that in HSE06 is almost never as stable as charge +1, except in Ga-rich films with no In.", "r²SCAN": -0.63, "LAK": -0.67, "HSE06": -0.71}, {"member": "cell 2, site 101, In 35 (3 O and 1 H)", "note": "Its form is of a sort that in HSE06 is almost never as stable as charge +1, except in Ga-rich films with no In.", "r²SCAN": -0.17, "LAK": -0.18, "HSE06": -0.17}, {"member": "cell 2, site 101, In 6 (4 O)", "note": "Its form is of a sort that in HSE06 is almost never as stable as charge +1, except in Ga-rich films with no In.", "r²SCAN": -0.23, "LAK": -0.26, "HSE06": -0.25}, {"member": "cell 2, site 110, In 17 (5 O)", "note": "Its form lies over another that a wider search found at its site. Its form is of a sort that in HSE06 is almost never as stable as charge +1, except in Ga-rich films with no In.", "r²SCAN": -0.25, "LAK": -0.22, "HSE06": -0.31}, {"member": "cell 3, site 124, In 38 (4 O)", "note": "Its form is shallow in r²SCAN, and may ionise in a larger cell. Its form leaves a lasting rearrangement of the film. Its form is of a sort that in HSE06 is almost never as stable as charge +1, except in Ga-rich films with no In.", "r²SCAN": -0.67, "LAK": -0.65, "HSE06": -0.74}, {"member": "cell 3, site 81, In 7 (3 O)", "note": "Its form is of a sort that in HSE06 is almost never as stable as charge +1, except in Ga-rich films with no In.", "r²SCAN": -0.36, "HSE06": -0.37}, {"member": "cell 4, site 80, In 23 (4 O)", "note": "Its form is shallow in r²SCAN, and may ionise in a larger cell. Its form leaves a lasting rearrangement of the film. Its form lies over another that a wider search found at its site. Its form is of a sort that in HSE06 is almost never as stable as charge +1, except in Ga-rich films with no In.", "r²SCAN": -0.7, "LAK": -0.74, "HSE06": -0.75}, {"member": "cell 4, site 80, from a later search, In 17 (4 O)", "note": "Its form is shallow in r²SCAN, and may ionise in a larger cell. Its form is of a sort that in HSE06 is almost never as stable as charge +1, except in Ga-rich films with no In.", "r²SCAN": -0.47, "LAK": -0.46, "HSE06": -0.51}, {"member": "cell 4, site 85, from a later search, In 19 (4 O and 1 H)", "note": "Its form leaves a lasting rearrangement of the film. Its form lies over another that a wider search found at its site. Its form is of a sort that in HSE06 is almost never as stable as charge +1, except in Ga-rich films with no In.", "r²SCAN": -0.15, "LAK": -0.09, "HSE06": -0.17}, {"member": "cell 5, site 160, from a later search, In 40 (4 O)", "note": "Its form is shallow in r²SCAN, and may ionise in a larger cell. Its form lies over another that a wider search found at its site. Its form is of a sort that in HSE06 is almost never as stable as charge +1, except in Ga-rich films with no In.", "r²SCAN": -0.21, "LAK": -0.18, "HSE06": -0.24}, {"member": "cell 5, site 170, In 9 (4 O and 1 H)", "note": "Its form is shallow in r²SCAN, and may ionise in a larger cell. Its form lies over another that a wider search found at its site. Its form is of a sort that in HSE06 is almost never as stable as charge +1, except in Ga-rich films with no In.", "r²SCAN": -0.3, "LAK": -0.3, "HSE06": -0.34}, {"member": "cell 5, site 170, from a later search, In 9 (3 O and 1 H)", "note": "Its form is shallow in r²SCAN, and may ionise in a larger cell. Its form lies over another that a wider search found at its site. Its form is of a sort that in HSE06 is almost never as stable as charge +1, except in Ga-rich films with no In. Its form relaxes to another structure in HSE06.", "r²SCAN": -0.27, "LAK": -0.27, "HSE06": -0.29}, {"member": "cell 6, site 120, In 39 (3 O)", "note": "Its form is shallow in r²SCAN, and may ionise in a larger cell. Its form leaves a lasting rearrangement of the film. Its form is of a sort that in HSE06 is almost never as stable as charge +1, except in Ga-rich films with no In.", "r²SCAN": -0.61, "LAK": -0.6, "HSE06": -0.64}, {"note": "Its form is shallow in r²SCAN, and may ionise in a larger cell. Its form is of a sort that in HSE06 is almost never as stable as charge +1, except in Ga-rich films with no In.", "r²SCAN": -0.17, "LAK": -0.15, "HSE06": -0.23}, {"member": "cell 6, site 78, In 24 (4 O)", "note": "Its form is shallow in r²SCAN, and may ionise in a larger cell. Its form lies over another that a wider search found at its site. Its form is of a sort that in HSE06 is almost never as stable as charge +1, except in Ga-rich films with no In.", "r²SCAN": -0.73, "LAK": -0.76, "HSE06": -0.82}, {"note": "Its form is shallow in r²SCAN, and may ionise in a larger cell. Its form leaves a lasting rearrangement of the film. Its form lies over another that a wider search found at its site. Its form is of a sort that in HSE06 is almost never as stable as charge +1, except in Ga-rich films with no In.", "r²SCAN": -0.66, "LAK": -0.65, "HSE06": -0.75}, {"member": "cell 7, site 147, In 6 (5 O)", "note": "Its form lies over another that a wider search found at its site. Its form is of a sort that in HSE06 is almost never as stable as charge +1, except in Ga-rich films with no In.", "r²SCAN": -0.35, "LAK": -0.36, "HSE06": -0.39}, {"member": "cell 7, site 164, In 1 (4 O)", "note": "Its form is of a sort that in HSE06 is almost never as stable as charge +1, except in Ga-rich films with no In.", "r²SCAN": -0.31, "LAK": -0.33, "HSE06": -0.32}, {"member": "cell 7, site 164, In 34 (4 O)", "note": "Its form is of a sort that in HSE06 is almost never as stable as charge +1, except in Ga-rich films with no In.", "r²SCAN": -0.24, "LAK": -0.24, "HSE06": -0.24}, {"member": "cell 8, site 142, In 20 (4 O)", "note": "Its form is shallow in r²SCAN, and may ionise in a larger cell. Its form is of a sort that in HSE06 is almost never as stable as charge +1, except in Ga-rich films with no In.", "r²SCAN": -0.44, "LAK": -0.47, "HSE06": -0.53}, {"member": "cell 8, site 99, In 16 (5 O and 1 H)", "note": "Its form is shallow in r²SCAN, and may ionise in a larger cell. Its form leaves a lasting rearrangement of the film. Its form lies over another that a wider search found at its site. Its form is of a sort that in HSE06 is almost never as stable as charge +1, except in Ga-rich films with no In.", "r²SCAN": -0.44, "LAK": -0.49, "HSE06": -0.54}, {"member": "cell 8, site 99, In 27 (4 O)", "note": "Its form is shallow in r²SCAN, and may ionise in a larger cell. Its form leaves a lasting rearrangement of the film. Its form lies over another that a wider search found at its site. Its form is of a sort that in HSE06 is almost never as stable as charge +1, except in Ga-rich films with no In.", "r²SCAN": -0.74, "LAK": -0.76, "HSE06": -0.85}]}, {"quantity": "the In 3d shift of the nearest metal to an H on metal at charge +1, with the hole, in eV", "methods_and_checks": ["Plane-wave PAW DFT in VASP 6.6.1, with the potentials In_d, Ga_d_GW, Zn, O and H, at 450 eV, in a periodic amorphous cell of about 72 metal atoms, made self-consistent at the one k-point (¼, ¼, ¼). Each run begins with a rough one in PBEsol, which in a charged cell gives a BRMIX warning, as it starts from neutral atoms. Every run is a single point at a structure that r²SCAN relaxed in our DFT code, in a cell that a learned potential had quenched. A defect's structure is a minimum from a search about one site. It needn't be the lowest there, nor its charge the stable one. The cell has one defect for about 100 O, and a uniform background cancels any charge. Its O are matched to the perfect film's by the least movement, which also names any vacant site, and a distance from the defect is from the nearest of that site and its H. r²SCAN and LAK are meta-GGAs, and HSE06 is a screened hybrid. A shift is a core electron's binding energy, as XPS sees it, less its element's mean in the perfect cell. An initial-state shift has no hole, and is that of the depth of r²SCAN's 1s level, for the metals too. A shift with the hole comes from the cost in total energy of taking an electron from one atom's O 1s, In 3d, Ga 2p or Zn 2p shell and out of the cell, while the valence electrons relax, without spin, and the atoms and the other core electrons are held. That cost less the 1s level's depth is set against its mean over eight O, or two atoms of that metal, drawn at random from the perfect cell, and the difference is added to the initial-state shift. A defect's cell is aligned with the perfect one on the levels of the half of the atoms that lie furthest from the defect. The atoms described are any hydroxyl's O, the nearest metal to any H on metal and, where electrons are trapped, the nearby metal or pair of metals whose spheres gain most s electrons in r²SCAN. Beside an H, those must also match the metals that hold the electrons in our DFT code. If that leaves no O or no metal, the most changed one is added, which is that within 4 Å whose 1s level the defect moves most, up or down. In, Ga and Zn count as bonded to O within 2.65, 2.35 and 2.5 Å, and to H within 2.45, 2.2 and 2.25, and H to O within 1.3. An initial-state shift can have the wrong sign beside a defect: in our first 450 or so defects, r²SCAN's hole added 0.4 to 1.0 eV at a hydroxyl, and took 0.3 to 1.0 eV from a metal with trapped electrons, 0.2 ± 0.1 from a hydride's metal and 0.1 ± 0.2 from an O beside a vacancy. Beside a charged defect that was alone, with no free carriers, the shifts would be roughly 0.2 eV higher for each positive charge and lower for each negative one, which can be 100% of them, and that isn't added. The few drawn atoms leave the zero of the shifts with a hole unsure by about 0.04 eV, or 8% of a shift of 0.5 eV. In five defects' cells, a cutoff of 600 eV or four k-points moved r²SCAN's shifts by at most 0.01 eV, or 2% of their mean size. Between gases, such shifts were within about 5% of those of PySCF with all electrons, though each metal had only two or three gases. No larger cell was tried, and no second code has repeated a film. Against hydroxyls' measured O 1s shifts in eight crystalline hydroxides and oxyhydroxides, r²SCAN's were 14% (0.16 eV) off on average, mostly too small, which passes our bar of 25%. LAK's and HSE06's were 12% off. In amorphous InGaZnO₄, ZnGa₂O₄ and ZnAl₂O₄, seven separations of O 1s from a metal's line, less the same in that metal's own oxide, were 92% (0.23 eV) off in r²SCAN, which misses that bar, though the sources themselves scatter by 0.1 to 0.3 eV. The shifts of metal–metal bonds in GaSe and InSe had the right sign and were 33% too small, but are too few for a test. No shift at a vacancy or a hydride was checked."], "members": [{"member": "cell 1, site 134, In 47 (5 O and 1 H)", "r²SCAN": 0.44, "LAK": 0.46, "HSE06": 0.47}, {"member": "cell 1, site 159, In 17 (4 O and 1 H)", "r²SCAN": 0.08, "LAK": 0.05, "HSE06": 0.09}, {"member": "cell 2, site 101, In 6 (4 O and 1 H)", "r²SCAN": 0.08, "LAK": 0.07, "HSE06": 0.1}, {"member": "cell 2, site 110, In 36 (6 O and 1 H)", "note": "Its form leaves a lasting rearrangement of the film.", "r²SCAN": -0.3, "LAK": -0.29, "HSE06": -0.35}, {"member": "cell 2, site 149, In 5 (5 O and 1 H)", "r²SCAN": 0.09, "LAK": 0.13, "HSE06": 0.08}, {"member": "cell 3, site 146, In 22 (5 O and 1 H)", "r²SCAN": 0.52, "LAK": 0.58, "HSE06": 0.55}, {"member": "cell 5, site 131, In 29 (5 O and 1 H)", "r²SCAN": 0.03, "LAK": 0.03, "HSE06": 0.02}, {"member": "cell 6, site 78, In 13 (5 O and 1 H)", "r²SCAN": 0.22, "LAK": 0.22, "HSE06": 0.23}, {"LAK": 0.4}, {"member": "cell 8, site 146, In 37 (6 O and 1 H)", "note": "Its form leaves a lasting rearrangement of the film.", "r²SCAN": 0.32, "LAK": 0.35, "HSE06": 0.27}]}, {"quantity": "the O 1s shift of the most changed O within 4 Å at charge −1 (with two electrons trapped on metals), with the hole, in eV", "methods_and_checks": ["Plane-wave PAW DFT in VASP 6.6.1, with the potentials In_d, Ga_d_GW, Zn, O and H, at 450 eV, in a periodic amorphous cell of about 72 metal atoms, made self-consistent at the one k-point (¼, ¼, ¼). Each run begins with a rough one in PBEsol, which in a charged cell gives a BRMIX warning, as it starts from neutral atoms. Every run is a single point at a structure that r²SCAN relaxed in our DFT code, in a cell that a learned potential had quenched. A defect's structure is a minimum from a search about one site. It needn't be the lowest there, nor its charge the stable one. The cell has one defect for about 100 O, and a uniform background cancels any charge. Its O are matched to the perfect film's by the least movement, which also names any vacant site, and a distance from the defect is from the nearest of that site and its H. r²SCAN and LAK are meta-GGAs, and HSE06 is a screened hybrid. A shift is a core electron's binding energy, as XPS sees it, less its element's mean in the perfect cell. An initial-state shift has no hole, and is that of the depth of r²SCAN's 1s level, for the metals too. A shift with the hole comes from the cost in total energy of taking an electron from one atom's O 1s, In 3d, Ga 2p or Zn 2p shell and out of the cell, while the valence electrons relax, without spin, and the atoms and the other core electrons are held. That cost less the 1s level's depth is set against its mean over eight O, or two atoms of that metal, drawn at random from the perfect cell, and the difference is added to the initial-state shift. A defect's cell is aligned with the perfect one on the levels of the half of the atoms that lie furthest from the defect. The atoms described are any hydroxyl's O, the nearest metal to any H on metal and, where electrons are trapped, the nearby metal or pair of metals whose spheres gain most s electrons in r²SCAN. Beside an H, those must also match the metals that hold the electrons in our DFT code. If that leaves no O or no metal, the most changed one is added, which is that within 4 Å whose 1s level the defect moves most, up or down. In, Ga and Zn count as bonded to O within 2.65, 2.35 and 2.5 Å, and to H within 2.45, 2.2 and 2.25, and H to O within 1.3. An initial-state shift can have the wrong sign beside a defect: in our first 450 or so defects, r²SCAN's hole added 0.4 to 1.0 eV at a hydroxyl, and took 0.3 to 1.0 eV from a metal with trapped electrons, 0.2 ± 0.1 from a hydride's metal and 0.1 ± 0.2 from an O beside a vacancy. Beside a charged defect that was alone, with no free carriers, the shifts would be roughly 0.2 eV higher for each positive charge and lower for each negative one, which can be 100% of them, and that isn't added. The few drawn atoms leave the zero of the shifts with a hole unsure by about 0.04 eV, or 8% of a shift of 0.5 eV. In five defects' cells, a cutoff of 600 eV or four k-points moved r²SCAN's shifts by at most 0.01 eV, or 2% of their mean size. Between gases, such shifts were within about 5% of those of PySCF with all electrons, though each metal had only two or three gases. No larger cell was tried, and no second code has repeated a film. Against hydroxyls' measured O 1s shifts in eight crystalline hydroxides and oxyhydroxides, r²SCAN's were 14% (0.16 eV) off on average, mostly too small, which passes our bar of 25%. LAK's and HSE06's were 12% off. In amorphous InGaZnO₄, ZnGa₂O₄ and ZnAl₂O₄, seven separations of O 1s from a metal's line, less the same in that metal's own oxide, were 92% (0.23 eV) off in r²SCAN, which misses that bar, though the sources themselves scatter by 0.1 to 0.3 eV. The shifts of metal–metal bonds in GaSe and InSe had the right sign and were 33% too small, but are too few for a test. No shift at a vacancy or a hydride was checked."], "members": [{"member": "cell 1, site 134, O 101 (In3Ga)", "note": "Its form lies over another that a wider search found at its site. Its form is of a sort that in HSE06 is almost never as stable as charge +1, except in Ga-rich films with no In.", "r²SCAN": 0.2, "LAK": 0.18, "HSE06": 0.19}, {"member": "cell 1, site 134, from a later search, O 143 (In2Ga)", "note": "Its form is shallow in r²SCAN, and may ionise in a larger cell. Its form lies over another that a wider search found at its site. Its form is of a sort that in HSE06 is almost never as stable as charge +1, except in Ga-rich films with no In. Its form relaxes to another structure in HSE06.", "LAK": 0.12, "HSE06": 0.13}, {"member": "cell 1, site 159, O 152 (In2Ga)", "note": "Its form is shallow in r²SCAN, and may ionise in a larger cell. Its form lies over another that a wider search found at its site. Its form is of a sort that in HSE06 is almost never as stable as charge +1, except in Ga-rich films with no In.", "r²SCAN": 0.05, "LAK": 0.04, "HSE06": 0.04}, {"member": "cell 2, site 101, O 145 (In2Ga2)", "note": "Its form is of a sort that in HSE06 is almost never as stable as charge +1, except in Ga-rich films with no In.", "r²SCAN": 0.3, "LAK": 0.28, "HSE06": 0.29}, {"member": "cell 2, site 110, O 126 (In2Ga2)", "note": "Its form lies over another that a wider search found at its site. Its form is of a sort that in HSE06 is almost never as stable as charge +1, except in Ga-rich films with no In.", "r²SCAN": -0.11, "LAK": -0.14, "HSE06": -0.13}, {"member": "cell 3, site 124, O 111 (In3Ga)", "note": "Its form is shallow in r²SCAN, and may ionise in a larger cell. Its form leaves a lasting rearrangement of the film. Its form is of a sort that in HSE06 is almost never as stable as charge +1, except in Ga-rich films with no In.", "r²SCAN": -0.21, "LAK": -0.21, "HSE06": -0.22}, {"member": "cell 3, site 81, O 87 (In2Ga)", "note": "Its form is of a sort that in HSE06 is almost never as stable as charge +1, except in Ga-rich films with no In.", "r²SCAN": -0.03, "LAK": -0.03, "HSE06": -0.05}, {"member": "cell 4, site 80, O 101 (In3)", "note": "Its form is shallow in r²SCAN, and may ionise in a larger cell. Its form leaves a lasting rearrangement of the film. Its form lies over another that a wider search found at its site. Its form is of a sort that in HSE06 is almost never as stable as charge +1, except in Ga-rich films with no In.", "r²SCAN": -0.67, "LAK": -0.67, "HSE06": -0.7}, {"member": "cell 4, site 80, from a later search, O 81 (In3Ga)", "note": "Its form is shallow in r²SCAN, and may ionise in a larger cell. Its form is of a sort that in HSE06 is almost never as stable as charge +1, except in Ga-rich films with no In.", "r²SCAN": -0.27, "LAK": -0.27, "HSE06": -0.3}, {"note": "Its form is shallow in r²SCAN, and may ionise in a larger cell. Its form leaves a lasting rearrangement of the film. Its form lies over another that a wider search found at its site. Its form is of a sort that in HSE06 is almost never as stable as charge +1, except in Ga-rich films with no In.", "r²SCAN": -0.58, "LAK": -0.57, "HSE06": -0.61}, {"member": "cell 4, site 85, from a later search, O 89 (In2Ga2)", "note": "Its form leaves a lasting rearrangement of the film. Its form lies over another that a wider search found at its site. Its form is of a sort that in HSE06 is almost never as stable as charge +1, except in Ga-rich films with no In.", "r²SCAN": -0.19, "LAK": -0.23, "HSE06": -0.2}, {"member": "cell 5, site 160, O 158 (InGa2)", "note": "Its form is shallow in r²SCAN, and may ionise in a larger cell. Its form lies over another that a wider search found at its site. Its form is of a sort that in HSE06 is almost never as stable as charge +1, except in Ga-rich films with no In.", "r²SCAN": 0.07, "LAK": 0.07, "HSE06": 0.06}, {"member": "cell 5, site 160, from a later search, O 158 (InGa2)", "note": "Its form is shallow in r²SCAN, and may ionise in a larger cell. Its form lies over another that a wider search found at its site. Its form is of a sort that in HSE06 is almost never as stable as charge +1, except in Ga-rich films with no In.", "r²SCAN": -0.01, "LAK": -0.01, "HSE06": -0.03}, {"member": "cell 5, site 170, O 138 (InGa2)", "note": "Its form is shallow in r²SCAN, and may ionise in a larger cell. Its form lies over another that a wider search found at its site. Its form is of a sort that in HSE06 is almost never as stable as charge +1, except in Ga-rich films with no In.", "r²SCAN": 0.04, "LAK": 0.02, "HSE06": 0.02}, {"member": "cell 5, site 170, from a later search, O 126 (InGa2)", "note": "Its form is shallow in r²SCAN, and may ionise in a larger cell. Its form lies over another that a wider search found at its site. Its form is of a sort that in HSE06 is almost never as stable as charge +1, except in Ga-rich films with no In. Its form relaxes to another structure in HSE06.", "r²SCAN": 0.51, "LAK": 0.54, "HSE06": 0.53}, {"member": "cell 6, site 120, O 119 (In2Ga)", "note": "Its form is shallow in r²SCAN, and may ionise in a larger cell. Its form leaves a lasting rearrangement of the film. Its form is of a sort that in HSE06 is almost never as stable as charge +1, except in Ga-rich films with no In.", "r²SCAN": 0.0, "LAK": -0.02, "HSE06": -0.01}, {"note": "Its form is shallow in r²SCAN, and may ionise in a larger cell. Its form is of a sort that in HSE06 is almost never as stable as charge +1, except in Ga-rich films with no In.", "r²SCAN": -0.48, "LAK": -0.53, "HSE06": -0.5}, {"member": "cell 6, site 78, O 133 (In3Ga)", "note": "Its form is shallow in r²SCAN, and may ionise in a larger cell. Its form lies over another that a wider search found at its site. Its form is of a sort that in HSE06 is almost never as stable as charge +1, except in Ga-rich films with no In.", "r²SCAN": -0.04, "LAK": -0.08, "HSE06": -0.09}, {"note": "Its form is shallow in r²SCAN, and may ionise in a larger cell. Its form leaves a lasting rearrangement of the film. Its form lies over another that a wider search found at its site. Its form is of a sort that in HSE06 is almost never as stable as charge +1, except in Ga-rich films with no In.", "r²SCAN": 0.13, "LAK": 0.08, "HSE06": 0.08}, {"member": "cell 7, site 147, O 144 (In2Ga)", "note": "Its form lies over another that a wider search found at its site. Its form is of a sort that in HSE06 is almost never as stable as charge +1, except in Ga-rich films with no In.", "r²SCAN": -0.18, "LAK": -0.19, "HSE06": -0.21}, {"member": "cell 7, site 164, O 148 (In2Ga)", "note": "Its form is of a sort that in HSE06 is almost never as stable as charge +1, except in Ga-rich films with no In.", "r²SCAN": -1.11, "LAK": -1.17, "HSE06": -1.15}, {"member": "cell 8, site 142, O 93 (In4)", "note": "Its form is shallow in r²SCAN, and may ionise in a larger cell. Its form is of a sort that in HSE06 is almost never as stable as charge +1, except in Ga-rich films with no In.", "r²SCAN": 0.05, "LAK": 0.03, "HSE06": 0.04}, {"member": "cell 8, site 99, O 122 (In4)", "note": "Its form is shallow in r²SCAN, and may ionise in a larger cell. Its form leaves a lasting rearrangement of the film. Its form lies over another that a wider search found at its site. Its form is of a sort that in HSE06 is almost never as stable as charge +1, except in Ga-rich films with no In.", "r²SCAN": -1.21, "LAK": -1.27, "HSE06": -1.28}]}, {"quantity": "the Ga 2p shift of a metal with a share of the trapped electrons at charge −1 (with two electrons trapped on metals), with the hole, in eV", "methods_and_checks": ["Plane-wave PAW DFT in VASP 6.6.1, with the potentials In_d, Ga_d_GW, Zn, O and H, at 450 eV, in a periodic amorphous cell of about 72 metal atoms, made self-consistent at the one k-point (¼, ¼, ¼). Each run begins with a rough one in PBEsol, which in a charged cell gives a BRMIX warning, as it starts from neutral atoms. Every run is a single point at a structure that r²SCAN relaxed in our DFT code, in a cell that a learned potential had quenched. A defect's structure is a minimum from a search about one site. It needn't be the lowest there, nor its charge the stable one. The cell has one defect for about 100 O, and a uniform background cancels any charge. Its O are matched to the perfect film's by the least movement, which also names any vacant site, and a distance from the defect is from the nearest of that site and its H. r²SCAN and LAK are meta-GGAs, and HSE06 is a screened hybrid. A shift is a core electron's binding energy, as XPS sees it, less its element's mean in the perfect cell. An initial-state shift has no hole, and is that of the depth of r²SCAN's 1s level, for the metals too. A shift with the hole comes from the cost in total energy of taking an electron from one atom's O 1s, In 3d, Ga 2p or Zn 2p shell and out of the cell, while the valence electrons relax, without spin, and the atoms and the other core electrons are held. That cost less the 1s level's depth is set against its mean over eight O, or two atoms of that metal, drawn at random from the perfect cell, and the difference is added to the initial-state shift. A defect's cell is aligned with the perfect one on the levels of the half of the atoms that lie furthest from the defect. The atoms described are any hydroxyl's O, the nearest metal to any H on metal and, where electrons are trapped, the nearby metal or pair of metals whose spheres gain most s electrons in r²SCAN. Beside an H, those must also match the metals that hold the electrons in our DFT code. If that leaves no O or no metal, the most changed one is added, which is that within 4 Å whose 1s level the defect moves most, up or down. In, Ga and Zn count as bonded to O within 2.65, 2.35 and 2.5 Å, and to H within 2.45, 2.2 and 2.25, and H to O within 1.3. An initial-state shift can have the wrong sign beside a defect: in our first 450 or so defects, r²SCAN's hole added 0.4 to 1.0 eV at a hydroxyl, and took 0.3 to 1.0 eV from a metal with trapped electrons, 0.2 ± 0.1 from a hydride's metal and 0.1 ± 0.2 from an O beside a vacancy. Beside a charged defect that was alone, with no free carriers, the shifts would be roughly 0.2 eV higher for each positive charge and lower for each negative one, which can be 100% of them, and that isn't added. The few drawn atoms leave the zero of the shifts with a hole unsure by about 0.04 eV, or 8% of a shift of 0.5 eV. In five defects' cells, a cutoff of 600 eV or four k-points moved r²SCAN's shifts by at most 0.01 eV, or 2% of their mean size. Between gases, such shifts were within about 5% of those of PySCF with all electrons, though each metal had only two or three gases. No larger cell was tried, and no second code has repeated a film. Against hydroxyls' measured O 1s shifts in eight crystalline hydroxides and oxyhydroxides, r²SCAN's were 14% (0.16 eV) off on average, mostly too small, which passes our bar of 25%. LAK's and HSE06's were 12% off. In amorphous InGaZnO₄, ZnGa₂O₄ and ZnAl₂O₄, seven separations of O 1s from a metal's line, less the same in that metal's own oxide, were 92% (0.23 eV) off in r²SCAN, which misses that bar, though the sources themselves scatter by 0.1 to 0.3 eV. The shifts of metal–metal bonds in GaSe and InSe had the right sign and were 33% too small, but are too few for a test. No shift at a vacancy or a hydride was checked."], "members": [{"member": "cell 1, site 159, Ga 50 (3 O)", "note": "Its form is shallow in r²SCAN, and may ionise in a larger cell. Its form lies over another that a wider search found at its site. Its form is of a sort that in HSE06 is almost never as stable as charge +1, except in Ga-rich films with no In.", "r²SCAN": -0.67, "LAK": -0.76, "HSE06": -0.72}, {"member": "cell 2, site 110, Ga 55 (3 O)", "note": "Its form lies over another that a wider search found at its site. Its form is of a sort that in HSE06 is almost never as stable as charge +1, except in Ga-rich films with no In.", "r²SCAN": -0.35}, {"member": "cell 3, site 81, Ga 54 (3 O)", "note": "Its form is of a sort that in HSE06 is almost never as stable as charge +1, except in Ga-rich films with no In.", "r²SCAN": -0.3, "LAK": -0.39, "HSE06": -0.31}, {"member": "cell 4, site 80, Ga 65 (3 O)", "note": "Its form is shallow in r²SCAN, and may ionise in a larger cell. Its form leaves a lasting rearrangement of the film. Its form lies over another that a wider search found at its site. Its form is of a sort that in HSE06 is almost never as stable as charge +1, except in Ga-rich films with no In.", "r²SCAN": -0.65, "LAK": -0.75, "HSE06": -0.73}, {"member": "cell 4, site 80, from a later search, Ga 65 (3 O)", "note": "Its form is shallow in r²SCAN, and may ionise in a larger cell. Its form is of a sort that in HSE06 is almost never as stable as charge +1, except in Ga-rich films with no In.", "r²SCAN": -0.39, "LAK": -0.51, "HSE06": -0.44}, {"member": "cell 4, site 85, Ga 50 (4 O)", "note": "Its form is shallow in r²SCAN, and may ionise in a larger cell. Its form leaves a lasting rearrangement of the film. Its form lies over another that a wider search found at its site. Its form is of a sort that in HSE06 is almost never as stable as charge +1, except in Ga-rich films with no In.", "r²SCAN": -0.51, "LAK": -0.59, "HSE06": -0.6}, {"member": "cell 4, site 85, Ga 60 (3 O)", "note": "Its form is shallow in r²SCAN, and may ionise in a larger cell. Its form leaves a lasting rearrangement of the film. Its form lies over another that a wider search found at its site. Its form is of a sort that in HSE06 is almost never as stable as charge +1, except in Ga-rich films with no In.", "r²SCAN": -0.49, "LAK": -0.57, "HSE06": -0.57}, {"member": "cell 4, site 85, from a later search, Ga 50 (4 O)", "note": "Its form leaves a lasting rearrangement of the film. Its form lies over another that a wider search found at its site. Its form is of a sort that in HSE06 is almost never as stable as charge +1, except in Ga-rich films with no In.", "r²SCAN": -0.43, "LAK": -0.52, "HSE06": -0.48}, {"member": "cell 5, site 160, Ga 51 (4 O)", "note": "Its form is shallow in r²SCAN, and may ionise in a larger cell. Its form lies over another that a wider search found at its site. Its form is of a sort that in HSE06 is almost never as stable as charge +1, except in Ga-rich films with no In.", "r²SCAN": -0.63, "LAK": -0.64, "HSE06": -0.69}, {"member": "cell 5, site 160, Ga 53 (3 O)", "note": "Its form is shallow in r²SCAN, and may ionise in a larger cell. Its form lies over another that a wider search found at its site. Its form is of a sort that in HSE06 is almost never as stable as charge +1, except in Ga-rich films with no In.", "r²SCAN": -0.5, "LAK": -0.53, "HSE06": -0.54}, {"member": "cell 5, site 160, from a later search, Ga 64 (3 O)", "note": "Its form is shallow in r²SCAN, and may ionise in a larger cell. Its form lies over another that a wider search found at its site. Its form is of a sort that in HSE06 is almost never as stable as charge +1, except in Ga-rich films with no In.", "r²SCAN": -0.56, "LAK": -0.59, "HSE06": -0.59}, {"member": "cell 5, site 170, Ga 68 (4 O)", "note": "Its form is shallow in r²SCAN, and may ionise in a larger cell. Its form lies over another that a wider search found at its site. Its form is of a sort that in HSE06 is almost never as stable as charge +1, except in Ga-rich films with no In.", "r²SCAN": -0.81, "LAK": -0.85, "HSE06": -0.86}, {"member": "cell 5, site 170, from a later search, Ga 70 (3 O)", "note": "Its form is shallow in r²SCAN, and may ionise in a larger cell. Its form lies over another that a wider search found at its site. Its form is of a sort that in HSE06 is almost never as stable as charge +1, except in Ga-rich films with no In. Its form relaxes to another structure in HSE06.", "r²SCAN": -0.64, "LAK": -0.72, "HSE06": -0.68}, {"member": "cell 6, site 78, Ga 50 (3 O)", "note": "Its form is shallow in r²SCAN, and may ionise in a larger cell. Its form lies over another that a wider search found at its site. Its form is of a sort that in HSE06 is almost never as stable as charge +1, except in Ga-rich films with no In.", "r²SCAN": -0.91, "LAK": -1.01, "HSE06": -0.98}, {"member": "cell 7, site 147, Ga 48 (3 O)", "note": "Its form lies over another that a wider search found at its site. Its form is of a sort that in HSE06 is almost never as stable as charge +1, except in Ga-rich films with no In.", "r²SCAN": -0.51, "LAK": -0.54, "HSE06": -0.53}, {"member": "cell 8, site 142, Ga 67 (3 O and 1 H)", "note": "Its form is shallow in r²SCAN, and may ionise in a larger cell. Its form is of a sort that in HSE06 is almost never as stable as charge +1, except in Ga-rich films with no In.", "r²SCAN": -0.66, "LAK": -0.75, "HSE06": -0.69}]}, {"quantity": "the In 3d shift of the nearest metal to an H on metal at charge −1 (with two electrons trapped on metals), with the hole, in eV", "methods_and_checks": ["Plane-wave PAW DFT in VASP 6.6.1, with the potentials In_d, Ga_d_GW, Zn, O and H, at 450 eV, in a periodic amorphous cell of about 72 metal atoms, made self-consistent at the one k-point (¼, ¼, ¼). Each run begins with a rough one in PBEsol, which in a charged cell gives a BRMIX warning, as it starts from neutral atoms. Every run is a single point at a structure that r²SCAN relaxed in our DFT code, in a cell that a learned potential had quenched. A defect's structure is a minimum from a search about one site. It needn't be the lowest there, nor its charge the stable one. The cell has one defect for about 100 O, and a uniform background cancels any charge. Its O are matched to the perfect film's by the least movement, which also names any vacant site, and a distance from the defect is from the nearest of that site and its H. r²SCAN and LAK are meta-GGAs, and HSE06 is a screened hybrid. A shift is a core electron's binding energy, as XPS sees it, less its element's mean in the perfect cell. An initial-state shift has no hole, and is that of the depth of r²SCAN's 1s level, for the metals too. A shift with the hole comes from the cost in total energy of taking an electron from one atom's O 1s, In 3d, Ga 2p or Zn 2p shell and out of the cell, while the valence electrons relax, without spin, and the atoms and the other core electrons are held. That cost less the 1s level's depth is set against its mean over eight O, or two atoms of that metal, drawn at random from the perfect cell, and the difference is added to the initial-state shift. A defect's cell is aligned with the perfect one on the levels of the half of the atoms that lie furthest from the defect. The atoms described are any hydroxyl's O, the nearest metal to any H on metal and, where electrons are trapped, the nearby metal or pair of metals whose spheres gain most s electrons in r²SCAN. Beside an H, those must also match the metals that hold the electrons in our DFT code. If that leaves no O or no metal, the most changed one is added, which is that within 4 Å whose 1s level the defect moves most, up or down. In, Ga and Zn count as bonded to O within 2.65, 2.35 and 2.5 Å, and to H within 2.45, 2.2 and 2.25, and H to O within 1.3. An initial-state shift can have the wrong sign beside a defect: in our first 450 or so defects, r²SCAN's hole added 0.4 to 1.0 eV at a hydroxyl, and took 0.3 to 1.0 eV from a metal with trapped electrons, 0.2 ± 0.1 from a hydride's metal and 0.1 ± 0.2 from an O beside a vacancy. Beside a charged defect that was alone, with no free carriers, the shifts would be roughly 0.2 eV higher for each positive charge and lower for each negative one, which can be 100% of them, and that isn't added. The few drawn atoms leave the zero of the shifts with a hole unsure by about 0.04 eV, or 8% of a shift of 0.5 eV. In five defects' cells, a cutoff of 600 eV or four k-points moved r²SCAN's shifts by at most 0.01 eV, or 2% of their mean size. Between gases, such shifts were within about 5% of those of PySCF with all electrons, though each metal had only two or three gases. No larger cell was tried, and no second code has repeated a film. Against hydroxyls' measured O 1s shifts in eight crystalline hydroxides and oxyhydroxides, r²SCAN's were 14% (0.16 eV) off on average, mostly too small, which passes our bar of 25%. LAK's and HSE06's were 12% off. In amorphous InGaZnO₄, ZnGa₂O₄ and ZnAl₂O₄, seven separations of O 1s from a metal's line, less the same in that metal's own oxide, were 92% (0.23 eV) off in r²SCAN, which misses that bar, though the sources themselves scatter by 0.1 to 0.3 eV. The shifts of metal–metal bonds in GaSe and InSe had the right sign and were 33% too small, but are too few for a test. No shift at a vacancy or a hydride was checked."], "members": [{"member": "cell 1, site 159, In 17 (4 O and 1 H)", "note": "Its form is shallow in r²SCAN, and may ionise in a larger cell. Its form lies over another that a wider search found at its site. Its form is of a sort that in HSE06 is almost never as stable as charge +1, except in Ga-rich films with no In.", "r²SCAN": 0.17, "LAK": 0.14, "HSE06": 0.19}, {"member": "cell 2, site 101, In 40 (6 O and 1 H)", "note": "Its form is of a sort that in HSE06 is almost never as stable as charge +1, except in Ga-rich films with no In.", "HSE06": -0.46}, {"member": "cell 4, site 80, In 17 (5 O and 1 H)", "note": "Its form is shallow in r²SCAN, and may ionise in a larger cell. Its form leaves a lasting rearrangement of the film. Its form lies over another that a wider search found at its site. Its form is of a sort that in HSE06 is almost never as stable as charge +1, except in Ga-rich films with no In.", "r²SCAN": -0.29, "LAK": -0.28, "HSE06": -0.29}, {"member": "cell 4, site 80, from a later search, In 33 (5 O and 1 H)", "note": "Its form is shallow in r²SCAN, and may ionise in a larger cell. Its form is of a sort that in HSE06 is almost never as stable as charge +1, except in Ga-rich films with no In.", "r²SCAN": -0.09, "LAK": -0.07, "HSE06": -0.1}, {"member": "cell 4, site 85, In 19 (5 O and 1 H)", "note": "Its form is shallow in r²SCAN, and may ionise in a larger cell. Its form leaves a lasting rearrangement of the film. Its form lies over another that a wider search found at its site. Its form is of a sort that in HSE06 is almost never as stable as charge +1, except in Ga-rich films with no In.", "r²SCAN": -0.48, "LAK": -0.48, "HSE06": -0.51}, {"member": "cell 6, site 78, In 9 (5 O and 1 H)", "note": "Its form is shallow in r²SCAN, and may ionise in a larger cell. Its form lies over another that a wider search found at its site. Its form is of a sort that in HSE06 is almost never as stable as charge +1, except in Ga-rich films with no In.", "r²SCAN": -0.31, "LAK": -0.33, "HSE06": -0.36}, {"note": "Its form is shallow in r²SCAN, and may ionise in a larger cell. Its form leaves a lasting rearrangement of the film. Its form lies over another that a wider search found at its site. Its form is of a sort that in HSE06 is almost never as stable as charge +1, except in Ga-rich films with no In.", "r²SCAN": 0.59, "LAK": 0.62, "HSE06": 0.6}, {"member": "cell 7, site 147, In 10 (5 O and 1 H)", "note": "Its form lies over another that a wider search found at its site. Its form is of a sort that in HSE06 is almost never as stable as charge +1, except in Ga-rich films with no In.", "r²SCAN": -0.08, "LAK": -0.09, "HSE06": -0.08}]}]}